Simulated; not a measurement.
{"formula": "TlCoNbSe3", "space_group": "P2_1/m", "property": "effective masses", "method": {"name": "r²SCAN without spin–orbit coupling or phonons, as the bare bands' conductivity masses, averaged over each edge's carriers at 300 K", "program": "The DFT code and BoltzTraP2 26.3.1", "known_error": "We have no test on magnets, whose masses depend strongly on the functional."}, "notes": ["A carrier's mass is the harmonic mean over directions.", "The distance to the next band is the least at one k-point, among the states within 0.1 eV of the edge.", "Spin–orbit coupling on its heavy atoms can change the masses markedly.", "The moments are held in their order, which a real crystal may have lost at 300 K. Another order, even of nearly the same energy, can halve or double a heavy mass.", "The remaining notes are on the crystal's structure and ground state.", "r²SCAN's large moments can open a gap in a chalcogenide or pnictide of Fe, Co or Ni that is really a metal, as FeSe is, though a real gap may also be over twice as wide.", "r²SCAN can choose the wrong magnetic order, or give one to a crystal that really has none.", "r²SCAN puts the magnetic metals Cr, Fe and Co too low in energy beside many of their compounds, so this crystal's energy above the hull may be too high."], "caution": "Some of these results are doubtful; see the notes after them.", "structure": {"cell": {"a": 8.306, "b": 3.645, "c": 9.956, "beta": 112.2}, "sites": [["Tl", "2e", 0.0119, 0.25, 0.211], ["Co", "2e", 0.4756, 0.25, 0.8928], ["Nb", "2e", 0.531, 0.25, 0.3186], ["Se", "2e", 0.2414, 0.25, 0.6642], ["Se", "2e", 0.319, 0.25, 0.0567], ["Se", "2e", 0.669, 0.25, 0.6164]], "relaxed_in": "r²SCAN", "starting_structure": "a calculated one from the Alexandria database"}, "values": {"electron_mass_mₑ": 0.83, "electron_masses_by_direction_mₑ": {"along b": 0.35, "at 10° from the normal to the bc plane": 1.9, "at 10° from c": 4.1}, "electron_density_of_states_mass_mₑ": 1.1, "effective_density_of_conduction_states_at_300_K_per_cm3": 3e+19, "distance_to_the_next_conduction_band_of_its_spin_eV": 0.02, "hole_mass_mₑ": 2.1, "hole_masses_by_direction_mₑ": {"along b": 1.4, "at 13° from the normal to the bc plane": 2.3, "at 13° from c": 3.6}, "hole_density_of_states_mass_mₑ": 2.4, "effective_density_of_valence_states_at_300_K_per_cm3": 9.3e+19, "distance_to_the_next_valence_band_of_its_spin_eV": 0.0}, "ground_state": {"method": "r²SCAN", "program": "dft", "energy_above_hull_meV_per_atom": 20, "magnetic_order": "antiferromagnetic"}, "notes_on_the_results": {"notes": ["The gap of these bands, 0.12 eV, is well under HSE06's, 0.86, but HSE06 can overstate the gaps of such compounds, so either may be the nearer.", "The real crystal may be a metal, without these band edges.", "The magnetic cell is twice as large as the crystal's primitive cell. That folds the bands, so the next band can be the same one, brought from another wavevector.", "The remaining notes are on the crystal's structure and ground state.", "The ground state's band edges weren't searched for again with spin–orbit coupling, so its gap with that may be too wide."]}, "run_times": {"this_property": ["r²SCAN single point with band energies, 6 runs (24 atoms, 160 k-points, spin-polarised): from 69 s (bands at 32 k-points) to 4.0 min (bands at 320 k-points) on 16 vCPUs (Intel Xeon), summing to 19 min.", "BoltzTraP2, band interpolation and Boltzmann transport (24 atoms, 14 bands, 657 irreducible k-points): 14 s on 4 vCPUs (AMD EPYC).", "Together these used 5.0 vCPU-hours."]}}